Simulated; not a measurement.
{"formula": "Sb2S3", "space_group": "P-1", "property": "Bader charges", "method": {"name": "r²SCAN+rVV10, with Bader's analysis of the density", "program": "our DFT code", "known_error": "In our tests on over 100 crystals, our DFT code's and VASP's mean charges of an element differed by 0.01 e in the median, and by about 0.3 e at most, in perchlorates, where our DFT code's match a calculation with all the electrons."}, "notes": ["A Bader charge is not an oxidation state: in a salt it's usually smaller, and in an alloy it also counts how the atoms share the space.", "Our own script averages the atoms' charges, and gives any maximum of the density on a bond between two like atoms of a non-metal or metalloid to those atoms.", "The values leave out spin–orbit coupling.", "The remaining notes are on the crystal's structure and ground state.", "The gap in r²SCAN+rVV10 is typically 20 to 30% too narrow, by our tests."], "caution": "The crystal's structure or ground state is in some doubt; see the notes after the results.", "structure": {"cell": {"a": 6.211, "b": 8.804, "c": 10.501, "alpha": 100.19, "beta": 97.85, "gamma": 89.09}, "sites": [["Sb", "2i", 0.0624, 0.1378, 0.1507], ["Sb", "2i", 0.1632, 0.8184, 0.3454], ["Sb", "2i", 0.42, 0.6965, 0.6632], ["Sb", "2i", 0.3882, 0.3664, 0.8343], ["S", "2i", 0.0593, 0.0904, 0.3766], ["S", "2i", 0.0383, 0.27, 0.8752], ["S", "2i", 0.2321, 0.394, 0.2366], ["S", "2i", 0.2777, 0.4308, 0.6141], ["S", "2i", 0.3106, 0.7678, 0.8841], ["S", "2i", 0.4879, 0.892, 0.2608]], "relaxed_in": "r²SCAN+rVV10", "starting_structure": "a guess, made by putting other elements into another crystal's structure, and relaxing or resizing it with learned potentials"}, "values": {"mean_charges_e": {"Sb": 1.23, "S": -0.82}, "mean_basin_volumes_Å3": {"Sb": 25.0, "S": 30.0}}, "ground_state": {"method": "r²SCAN+rVV10", "program": "our DFT code", "energy_above_hull_meV_per_atom": 39, "magnetic_order": "none"}, "notes_on_the_results": {"notes": ["The remaining notes are on the crystal's structure and ground state.", "The crystal lies 39 meV per atom above another structure of this formula, one from the Materials Project in space group Pnma, whose strongest bonds, judged by their lengths, form chains."]}, "run_times": {"this_property": ["Our DFT code, r²SCAN+rVV10 single point with Bader charges (20 atoms, 72 k-points): 21 s on 16 vCPUs (AMD EPYC)."]}}